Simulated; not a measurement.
{"material": "amorphous As₂₉Ge₁₈Ga₉S₃₅.₂Te₈.₈", "family": "chalcogenide glasses", "design": {"Ge": 18, "As": 29, "Sb": 0, "Si": 0, "Ga": 9, "chalcogens": {"S": 80, "Te": 20}}, "nominal_atomic_percent": {"As": 29, "Ge": 18, "Ga": 9, "S": 35.2, "Te": 8.8}, "method": "A learned potential (a NEP fitted to r²SCAN-D3) cooled 16 melts of about 400 atoms from 1400 K at 0.5 K/ps in LAMMPS. The melts were cooled under 0.1 GPa, which was then released. The densities and neighbours are the potential's, at 300 K, over the 16 that stayed amorphous. The mean coordination counts an atom's neighbours, which lie within 1.18 times the sum of the covalent radii. The neighbours are counted in the same way. The rest are means over small cells, which the potential quenched faster. r²SCAN-D3 in the DFT code relaxed the atoms without spin, in a cell whose volume the potential had set, and HSE06 was run on the result. A gap lies between a cell's highest filled and lowest empty levels at Γ. The gap without tail states leaves about four orbitals per hundred atoms out of each band. The formation energy is from the elements' crystals, with no correction. The quench is many orders of magnitude faster than any real melt's, and the glass has no hydrogen or pores, so a deposited film may be denser or lighter. This composition may crystallise or unmix when it is really melted. In tests r²SCAN-D3 lowered the potential's resting cells by 20 to 75 meV/atom, so the potential's structures are approximate.", "check_against_measurements": {"summary": "This method's density was compared with 44 bulk chalcogenide glasses. It was 5% low on average and 12% low at worst, and a change between any two was off by 4.4% (root mean square). Between like glasses of one series it did no better than keeping the volume of an atom constant. The error follows the composition, for a reason that is unchecked. Ge–As–Se glasses with at most 25% Ge and at least 60% Se were 6 to 10% too light and GeS₂ 12%, while selenides with 33 to 40% Ge were within 2%, glasses with Ga within about 3%, and tellurides 0 to 5% too light. The number density is the same quantity over the known mean mass, so it has the same errors. No deposited film was compared, and nor was any gap, formation energy or coordination number.", "properties": {"density": {"bar": "met", "least_change_taken_as_resolved": "13%"}, "number density": {"bar": "met", "least_change_taken_as_resolved": "13%"}}}, "density_g_per_cm3": {"mean": 3.978, "standard_error": 0.009}, "atoms_per_nm3": {"mean": 37.67, "standard_error": 0.088}, "mean_coordination": {"mean": 2.902, "standard_error": 0.003}, "formation_energy_ev_per_atom": {"mean": -0.176, "standard_error": 0.003}, "r2scan_gap_ev": {"mean": 0.688, "standard_error": 0.092}, "r2scan_gap_without_tail_states_ev": {"mean": 1.552, "standard_error": 0.026}, "hse06_gap_ev": {"mean": 1.036, "standard_error": 0.109}, "hse06_gap_without_tail_states_ev": {"mean": 1.996, "standard_error": 0.027}, "each_glass_density_g_per_cm3": [4.01, 4.027, 3.976, 3.98, 3.946, 3.953, 3.99, 4.001, 4.005, 3.943, 3.941, 3.899, 3.95, 4.005, 3.979, 4.037], "neighbours": {"As": {"As": {"number": 1.829, "distance_angstrom": 2.504}, "Ga": {"number": 0.052, "distance_angstrom": 2.489}, "Ge": {"number": 0.595, "distance_angstrom": 2.503}, "S": {"number": 0.284, "distance_angstrom": 2.271}, "Te": {"number": 0.299, "distance_angstrom": 2.677}}, "Ga": {"As": {"number": 0.167, "distance_angstrom": 2.489}, "Ga": {"number": 0.01, "distance_angstrom": 2.83}, "Ge": {"number": 0.01, "distance_angstrom": 2.467}, "S": {"number": 3.585, "distance_angstrom": 2.306}, "Te": {"number": 0.234, "distance_angstrom": 2.632}}, "Ge": {"As": {"number": 0.958, "distance_angstrom": 2.503}, "Ga": {"number": 0.005, "distance_angstrom": 2.467}, "Ge": {"number": 0.319, "distance_angstrom": 2.545}, "S": {"number": 2.033, "distance_angstrom": 2.284}, "Te": {"number": 0.468, "distance_angstrom": 2.684}}, "S": {"As": {"number": 0.234, "distance_angstrom": 2.271}, "Ga": {"number": 0.917, "distance_angstrom": 2.306}, "Ge": {"number": 1.04, "distance_angstrom": 2.284}, "Te": {"number": 0.003, "distance_angstrom": 2.451}}, "Te": {"As": {"number": 0.986, "distance_angstrom": 2.677}, "Ga": {"number": 0.24, "distance_angstrom": 2.632}, "Ge": {"number": 0.957, "distance_angstrom": 2.684}, "S": {"number": 0.011, "distance_angstrom": 2.451}, "Te": {"number": 0.099, "distance_angstrom": 2.911}}}, "small_cells": {"asked": 6, "relaxed": 6, "with_hse06": 6, "whose_relaxation_ended_early": 0, "with_crystalline_order": 0}, "run_times": ["a learned potential's quench at 0.5 K/ps in LAMMPS, 4 melts to a run, 4 runs (400 to 401 atoms): 7,686 to 8,799 s each on 4 vCPUs (AMD EPYC).", "a learned potential's quench of 6 small cells in LAMMPS (79 atoms): 335 s on 4 vCPUs (AMD EPYC).", "r²SCAN-D3 relaxation, 6 runs (79 to 80 atoms): 101 to 228 s each on 16 vCPUs (AMD EPYC).", "r²SCAN-D3 single point, 6 runs (79 to 80 atoms): 9 to 15 s each on 16 vCPUs (AMD EPYC).", "HSE06 single point, 6 runs (79 to 80 atoms): 21 to 36 s each on 16 vCPUs (AMD EPYC)."]}